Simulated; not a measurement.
{"formula": "C12H8O4Pb", "space_group": "C2/c", "property": "Bader charges", "method": {"name": "r²SCAN+rVV10, with Bader's analysis of the density", "program": "our DFT code", "known_error": "In our tests on over 100 crystals, our DFT code's and VASP's mean charges of an element differed by 0.01 e in the median, and by about 0.3 e at most, in perchlorates, where our DFT code's match a calculation with all the electrons."}, "notes": ["Sites are numbered by element in the order of the structure's list, and are given only where an element's atoms differ by 0.05 e or more.", "A Bader charge is not an oxidation state: in a salt it's usually smaller, and in an alloy it also counts how the atoms share the space.", "Our own script averages the atoms' charges, and gives any maximum of the density on a bond between two like atoms of a non-metal or metalloid to those atoms.", "The values leave out spin–orbit coupling.", "The remaining notes are on the crystal's structure and ground state.", "The gap in r²SCAN+rVV10 is typically 20 to 30% too narrow, by our tests."], "values": {"mean_charges_e": {"Pb": 1.45, "H": 0.08, "C": 0.24, "O": -1.25}, "charges_of_unlike_sites_e": {"C1": 1.64, "C2": -0.05, "C3": -0.04, "C4": -0.04, "C5": -0.01, "C6": -0.05}, "mean_basin_volumes_Å3": {"Pb": 25.3, "H": 5.7, "C": 10.0, "O": 16.3}}, "structure": {"cell": {"a": 24.713, "b": 5.39, "c": 7.761, "beta": 96.48}, "sites": [["Pb", "4e", 0, 0.1592, 0.25], ["H", "8f", 0.0949, 0.4368, 0.5232], ["H", "8f", 0.1569, 0.1161, 0.5511], ["H", "8f", 0.1719, 0.2715, 0.8157], ["H", "8f", 0.2359, 0.1456, 0.1485], ["C", "8f", 0.0728, 0.2252, 0.8729], ["C", "8f", 0.11, 0.4265, 0.9375], ["C", "8f", 0.1612, 0.4261, 0.8947], ["C", "8f", 0.1975, 0.1758, 0.529], ["C", "8f", 0.205, 0.4026, 0.4465], ["C", "8f", 0.2419, 0.0284, 0.5831], ["O", "8f", 0.0263, 0.2088, 0.9299], ["O", "8f", 0.0863, 0.0722, 0.7619]], "relaxed_in": "r²SCAN+rVV10", "starting_structure": "a measured one from the Crystallography Open Database"}, "ground_state": {"method": "r²SCAN+rVV10", "program": "our DFT code", "energy_above_hull_meV_per_atom": 183, "magnetic_order": "none"}, "run_times": {"this_property": ["Our DFT code, r²SCAN+rVV10 single point with Bader charges (50 atoms, 80 k-points): 26 s on 16 vCPUs (AMD EPYC)."]}}